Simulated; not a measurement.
{"formula": "BaCaZr8(PO4)12", "space_group": "P-1", "property": "Bader charges", "method": {"name": "r²SCAN, with Bader's analysis of the density", "program": "our DFT code", "known_error": "In our tests on over 100 crystals, our DFT code's and VASP's mean charges of an element differed by 0.01 e in the median, and by about 0.3 e at most, in perchlorates, where our DFT code's match a calculation with all the electrons."}, "notes": ["Sites are numbered by element in the order of the structure's list, and are given only where an element's atoms differ by 0.05 e or more.", "A Bader charge is not an oxidation state: in a salt it's usually smaller, and in an alloy it also counts how the atoms share the space.", "Our own script averages the atoms' charges, and gives any maximum of the density on a bond between two like atoms of a non-metal or metalloid to those atoms.", "The remaining notes are on the crystal's structure and ground state.", "The gap in r²SCAN is typically 20 to 30% too narrow, by our tests."], "values": {"mean_charges_e": {"Ba": 1.71, "Ca": 1.72, "Zr": 2.82, "P": 3.91, "O": -1.52}, "charges_of_unlike_sites_e": {"O1": -1.54, "O2": -1.5, "O3": -1.54, "O4": -1.5, "O5": -1.54, "O6": -1.5, "O7": -1.53, "O8": -1.5, "O9": -1.54, "O10": -1.53, "O11": -1.51, "O12": -1.51, "O13": -1.5, "O14": -1.53, "O15": -1.5, "O16": -1.54, "O17": -1.54, "O18": -1.51, "O19": -1.55, "O20": -1.5, "O21": -1.5, "O22": -1.54, "O23": -1.51, "O24": -1.53}, "mean_basin_volumes_Å3": {"Ba": 25.5, "Ca": 14.4, "Zr": 10.1, "P": 2.7, "O": 17.0}}, "structure": {"cell": {"a": 8.738, "b": 9.309, "c": 12.754, "alpha": 94.99, "beta": 90, "gamma": 90.07}, "sites": [["Ba", "1a", 0, 0, 0], ["Ca", "1h", 0.5, 0.5, 0.5], ["Zr", "2i", -0.0012, 0.2839, 0.3542], ["Zr", "2i", 0.0038, 0.3029, 0.8442], ["Zr", "2i", 0.4954, 0.7953, 0.3559], ["Zr", "2i", 0.5014, 0.7929, 0.8571], ["P", "2i", 0.1354, 0.3455, 0.1073], ["P", "2i", 0.1496, 0.6311, 0.3953], ["P", "2i", 0.2187, 0.0033, 0.7519], ["P", "2i", 0.2919, 0.5045, 0.7391], ["P", "2i", 0.3506, 0.8579, 0.1082], ["P", "2i", 0.3613, 0.1454, 0.3931], ["O", "2i", 0.0422, 0.2685, 0.1876], ["O", "2i", 0.0509, 0.6874, 0.4884], ["O", "2i", 0.0948, 0.2767, -0.0036], ["O", "2i", 0.0944, 0.5055, 0.1126], ["O", "2i", 0.0936, 0.0933, 0.812], ["O", "2i", 0.1003, 0.7069, 0.2989], ["O", "2i", 0.138, 0.4676, 0.3726], ["O", "2i", 0.1436, 0.8895, 0.6755], ["O", "2i", 0.1824, 0.8106, 0.0932], ["O", "2i", 0.1872, 0.5798, 0.6656], ["O", "2i", 0.19, 0.1623, 0.3757], ["O", "2i", 0.2008, 0.3954, 0.7975], ["O", "2i", 0.3066, 0.3291, 0.1262], ["O", "2i", 0.3151, 0.9339, 0.8342], ["O", "2i", 0.314, 0.1034, 0.6882], ["O", "2i", 0.3201, 0.6656, 0.42], ["O", "2i", 0.354, 0.023, 0.1167], ["O", "2i", 0.3687, 0.6137, 0.8184], ["O", "2i", 0.4151, 0.423, 0.6698], ["O", "2i", 0.3949, 0.9859, 0.4064], ["O", "2i", 0.4118, 0.7977, 0.2083], ["O", "2i", 0.4111, 0.24, 0.4932], ["O", "2i", 0.445, 0.7982, 0.0136], ["O", "2i", 0.4537, 0.1982, 0.3025]], "relaxed_in": "r²SCAN", "starting_structure": "a calculated one from the Materials Project"}, "ground_state": {"method": "r²SCAN", "program": "our DFT code", "energy_above_hull_meV_per_atom": 2, "magnetic_order": "none"}, "notes_on_the_results": {"notes": ["The basins leave out 6% of the cell, where the density is under 0.001 electrons per bohr³."]}, "run_times": {"this_property": ["Our DFT code, r²SCAN single point with Bader charges (70 atoms, 36 k-points): 81 s on 16 vCPUs (AMD EPYC)."]}}